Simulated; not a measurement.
{"formula": "Ca4NiGa3", "space_group": "Pmm2", "property": "plasma frequency and Fermi velocity", "method": {"name": "r²SCAN", "program": "The DFT code and BoltzTraP2 26.3.1", "known_error": "In our tests on 28 metals, its plasma frequencies missed the measured ones by 13% in the median and were mostly too high, most of all in the magnets Fe and FeSn, at 1.7 and 2.6 times the measured."}, "notes": ["BoltzTraP2 interpolated the bands from 1204 irreducible k-points. The sums over the Fermi surface are at 300 K, without spin–orbit coupling. The plasma frequency is Drude's, unscreened. All electrons are taken to have one mean free path λ, which isn't calculated. Correlations that make electrons heavier are left out."], "structure": {"cell": {"a": 4.229, "b": 4.269, "c": 11.14}, "sites": [["Ca", "1a", 0, 0, 0], ["Ca", "1b", 0, 0.5, 0.2933], ["Ca", "1c", 0.5, 0, 0.5121], ["Ca", "1d", 0.5, 0.5, 0.7913], ["Ni", "1a", 0, 0, 0.6921], ["Ga", "1b", 0, 0.5, 0.5974], ["Ga", "1c", 0.5, 0, 0.2162], ["Ga", "1d", 0.5, 0.5, 0.0793]], "relaxed_in": "r²SCAN", "starting_structure": "a calculated one from the Alexandria database"}, "values": {"plasma_frequency_eV": 3.33, "rms_fermi_velocity_1e5_m_per_s": 4.28, "resistivity_times_mean_free_path_1e-16_ohm_m2": 20.7, "lowest_plasma_frequency_eV": 1.65, "highest_plasma_frequency_eV": 4.44, "resistivity_times_mean_free_path_along_best_axis_1e-16_ohm_m2": 12.5, "resistivity_times_mean_free_path_along_worst_axis_1e-16_ohm_m2": 60.3}, "ground_state": {"method": "r²SCAN", "program": "dft", "energy_above_hull_meV_per_atom": 49, "magnetic_order": "none"}, "notes_on_the_results": {"notes": ["The plasma frequency is 4.44 eV along a, 3.30 along b and 1.65 along c, with a root mean square of 3.33. On their own k-mesh, these sums have 0.58 states per eV and atom at the Fermi level.", "The resistivity times λ is 12.5 × 10⁻¹⁶ Ω m² along a, 20.7 along b and 60.3 along c, with a harmonic mean of 20.7."]}, "run_times": {"this_property": ["r²SCAN single point with band energies (8 atoms, 240 k-points, bands at 82 k-points): 35 s on 4 vCPUs (AMD EPYC).", "r²SCAN single point with band energies, 6 runs (8 atoms, 240 k-points): from 14 s (bands at 180 k-points) to 37 s (bands at 1,204 k-points) on 16 vCPUs (AMD EPYC), summing to 2.0 min.", "BoltzTraP2, band interpolation and Boltzmann transport, 4 runs (8 atoms): from 3 s (7 bands, 82 irreducible k-points) to 10 s (8 bands, 1,204 irreducible k-points) on 4 vCPUs (AMD EPYC), summing to 21 s.", "Together these used 35 vCPU-minutes."]}}